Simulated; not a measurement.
{"formula": "Ca2ZnSi2O7", "space_group": "P-42_1m", "property": "the electronic and static permittivities, Born charges and optical vibrations at Γ", "method": {"name": "the dielectric response, starting from the crystal as relaxed in RPBE", "program": "our DFT code", "run_in": "RPBE", "as_run": ["Our DFT code calculated the response to a field and the vibrations at Γ by perturbation theory in RPBE, for the relaxed crystal."], "by_quantity": ["birefringence: RPBE, of the electrons alone, at long wavelengths; in size", "refractive index: RPBE, of the electrons alone, at long wavelengths"], "in_general": "Perturbation theory gives the electronic permittivity and, except in most magnets, the Born charges. Where it can't take the ground state's functional, another stands in. Harmonic vibrations give the ions' part. Against measurements, r²SCAN's electronic permittivity was typically 5% off (HSE06's 2%), at worst 31% high or 66% low, and the top frequency 3%. Across 120 crystals, r²SCAN's static permittivity was typically 4% off below 20, and 21% above. Our DFT code gives the electrons' response and force constants. A repeat uses VASP. Our own scripts take slopes where runs give only forces or Berry phases, impose symmetry and sum rules, find the modes, and apply Gonze and Lee's formulas."}, "notes": ["Our DFT code calculated the response to a field and the vibrations at Γ by perturbation theory in RPBE, for the relaxed crystal."], "caution": "Some of these results are doubtful; see the notes after them.", "structure": {"cell": {"a": 7.989, "c": 5.134}, "sites": [["Ca", "4e", 0.1726, 0.6726, 0.5011], ["Zn", "2a", 0, 0, 0], ["Si", "4e", 0.3596, 0.8596, 0.0663], ["O", "2c", 0, 0.5, 0.8177], ["O", "4e", 0.3565, 0.8565, 0.7515], ["O", "8f", 0.0824, 0.1868, 0.781]], "relaxed_in": "RPBE", "starting_structure": "a measured one from the Crystallography Open Database"}, "values": {"electronic_permittivity": 2.99, "static_permittivity": 14.2, "refractive_index": 1.728, "birefringence": 0.01, "lowest_optical_vibration_at_Γ_in_cm⁻¹": 14, "highest_vibration_at_Γ_without_the_longitudinal_shift_in_cm⁻¹": 959, "highest_vibration_at_Γ_with_the_longitudinal_shift_in_cm⁻¹": 1031}, "notes_on_the_results": {"notes": ["Electronic permittivity ε∞, with the ions held: 3.00 in the plane of a and b and 2.96 along c, with a mean of 2.99. Well below the gap and above the vibrations, the mean gives a refractive index of 1.728, and the birefringence is 0.010, with the lower index for a field along c.", "Born charges in e, as means over directions: Ca +2.48 (principal values +2.19, +2.44 and +2.81), Zn +2.07 (principal values +1.64, +2.28 and +2.28), Si +2.83, O1 −1.94 (principal values −2.98, −1.49 and −1.34), O2 −1.75 (principal values −2.25, −1.58 and −1.41), O3 −1.81 (principal values −2.27, −1.69 and −1.48).", "Static permittivity, with the ions free and the cell held: 17.0 in the plane of a and b and 8.76 along c, with a mean of 14.2. Of the 11.2 that the ions add to the mean, 5.96 comes from the vibration at 102 cm⁻¹ (kinetic energy 44% Ca and 39% O). The lowest vibration that adds 0.1 or more is at 52 cm⁻¹ (51% O, 30% Ca and 12% Zn), and adds 0.71. The polar vibrations' mean frequency, weighted by what each adds and taken over inverse squares, is 109 cm⁻¹.", "Optical vibrations at Γ, without the longitudinal shift, run from 14 to 959 cm⁻¹, and number 69. The lowest one's kinetic energy is 51% Ca and 45% O, and the highest one's 52% O and 48% Si. With the field that a long polar wave brings, the highest frequency in any direction is 1031 cm⁻¹.", "The lowest frequency is too near zero to tell whether the crystal would distort, since for such a vibration a real one under 20 cm⁻¹ can't be told from an imaginary one."], "on_the_method": {"caveats": ["The lowest frequency is too near zero to tell whether the crystal would distort, since for such a vibration a real one under 20 cm⁻¹ can't be told from an imaginary one."]}}, "run_times": {"this_calculation": ["Our DFT code, RPBE DFPT Γ-point phonons, permittivity and Born charges with their ground state (24 atoms, 24 k-points, further k-points of its own for the field's response): 26 s on 16 vCPUs (AMD EPYC)."]}}